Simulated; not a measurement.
{"material": "amorphous La₀.₇Si₀.₃O₁.₆₅ on GaN", "family": "amorphous insulators on GaN and silicon carbide", "design": {"channel": "GaN", "host": "La", "guest": "Si", "share": 0.3, "nitrogen": 0}, "what": "one periodic stack of amorphous La₀.₇Si₀.₃O₁.₆₅ and GaN(0001), with two interfaces", "formula": "Ga120La28H18N120O75Si12", "method": "Quenched from the melt with the learned potential PET-MAD, and partly relaxed in r²SCAN with the channel's inner planes held. The barriers use this stack's line-up, HSE06 edges for the channel, and dielectric-dependent PBE0 edges for the vibrating glass. The channel is two mirrored halves, whose backs are capped with hydrogen and face each other across a gap.", "check_against_measurements": {"summary": "Barriers for holes were compared with 18 photoemission values from three groups, mostly of simple oxides on GaN. A change of insulator within one group's values was 0.63 eV off, against 1.03 eV for predicting no change, but among the metal oxides alone it was hardly better than predicting no change. Barriers for electrons failed the same check (1.6 eV off, no better than no change), and oxynitrides, the interface's own dipole and the other properties are unchecked.", "properties": {"barrier for holes": {"bar": "missed, with an error in a change of 0.63 eV, where 0.5 was allowed and predicting no change gives 1.03", "least_change_taken_as_resolved": "0.65 eV"}}, "failed": {"barrier for electrons": "an error in a change of 1.63 eV, against a bar of 0.50 and 1.60 for predicting no change"}}, "known_limit": "Against 12 measured cases on GaN and SiC, ten of this method's conduction edges were within about 0.8 eV, as often high as low. MgO's was about 3 eV too low, and that of an oxide of Al and Ti 1.5 eV too high. So a change in the barrier for electrons between insulators was no better than predicting none.", "caveats": ["By our own rule, a cell is partly crystallised if its cations' strongest Bragg peak is over half a perfect crystal's. Glassy ones have 0.15 to 0.4 of it, and some lie between.", "The hybrid's gaps of these glasses can miss those of real films by about 2 eV either way. Silica's is 9.9 eV against a measured 8.9 (Afanas'ev and Stesmans, 2000), and MgO's barriers on GaN are 2.3 eV for holes and 0.1 for electrons, against a measured 1.2 and 2.8 (Supardan and colleagues, 2019)."], "against_photoemission": "This very pair wasn't compared. In the check's La₂O₃ on GaN, the barrier for holes is 0.97 eV below one group's measured value. This design may miss by another amount.", "quench_ps": 13.8, "partly_crystallised": false, "strongest_bragg_peak_of_the_cations": 0.278, "barriers_ev": {"electrons": 2.645, "holes": 0.236}, "r2scan_gap_at_one_k_point_ev": 1.991, "largest_force_left_ev_angstrom": 0.286, "structure_from_learned_potential": {"lattice_angstrom": [[9.567, 5.524, 0.0], [-9.567, 5.524, 0.0], [0.0, 0.0, 47.272]], "sites_fractional": [["Ga", 0.0022, 0.5067, 0.596], ["Ga", 0.1697, 0.8389, 0.5942], ["Ga", 0.9947, 0.999, 0.5924], ["Ga", 0.1615, 0.3331, 0.5923], ["Ga", 0.3286, 0.6672, 0.5895], ["Ga", 0.3331, 0.1727, 0.5945], ["Ga", 0.4938, 0.505, 0.5927], ["Ga", 0.6654, 0.8372, 0.5925], ["Ga", 0.4975, 0.0026, 0.5848], ["Ga", 0.6669, 0.3279, 0.5952], ["Ga", 0.8246, 0.6602, 0.5951], ["Ga", 0.8345, 0.1683, 0.5932], ["N", 0.1638, 0.6716, 0.5793], ["N", 0.3332, 0.0078, 0.5788], ["N", 0.1633, 0.1659, 0.5803], ["N", 0.3284, 0.4991, 0.5779], ["N", 0.4978, 0.8348, 0.5789], ["N", 0.5028, 0.3393, 0.5814], ["N", 0.6628, 0.6691, 0.5803], ["N", 0.8321, 0.0023, 0.5786], ["N", 0.6685, 0.1657, 0.5788], ["N", 0.8311, 0.497, 0.5812], ["N", 0.9958, 0.83, 0.5819], ["N", 0.9963, 0.337, 0.5804], ["Ga", 0.1649, 0.6667, 0.5383], ["Ga", 0.331, 0.0009, 0.5373], ["Ga", 0.1664, 0.1667, 0.5386], ["Ga", 0.3329, 0.499, 0.5374], ["Ga", 0.5003, 0.8321, 0.537], ["Ga", 0.5009, 0.3342, 0.5393], ["Ga", 0.6666, 0.6666, 0.5387], ["Ga", 0.8336, 0.0008, 0.5379], ["Ga", 0.6694, 0.169, 0.5373], ["Ga", 0.8335, 0.4996, 0.5395], ["Ga", 0.9989, 0.8322, 0.5393], ["Ga", 0.9997, 0.3346, 0.5388], ["N", 0.0, 0.5, 0.5251], ["N", 0.1667, 0.8333, 0.5251], ["N", 0.0, 0.0, 0.5251], ["N", 0.1667, 0.3333, 0.5251], ["N", 0.3333, 0.6667, 0.5251], ["N", 0.3333, 0.1667, 0.5251], ["N", 0.5, 0.5, 0.5251], ["N", 0.6667, 0.8333, 0.5251], ["N", 0.5, 0.0, 0.5251], ["N", 0.6667, 0.3333, 0.5251], ["N", 0.8333, 0.6667, 0.5251], ["N", 0.8333, 0.1667, 0.5251], ["Ga", 0.0, 0.5, 0.4837], ["Ga", 0.1667, 0.8333, 0.4837], ["Ga", 0.0, 0.0, 0.4837], ["Ga", 0.1667, 0.3333, 0.4837], ["Ga", 0.3333, 0.6667, 0.4837], ["Ga", 0.3333, 0.1667, 0.4837], ["Ga", 0.5, 0.5, 0.4837], ["Ga", 0.6667, 0.8333, 0.4837], ["Ga", 0.5, 0.0, 0.4837], ["Ga", 0.6667, 0.3333, 0.4837], ["Ga", 0.8333, 0.6667, 0.4837], ["Ga", 0.8333, 0.1667, 0.4837], ["N", 0.1667, 0.6667, 0.4701], ["N", 0.3333, 1.0, 0.4701], ["N", 0.1667, 0.1667, 0.4701], ["N", 0.3333, 0.5, 0.4701], ["N", 0.5, 0.8333, 0.4701], ["N", 0.5, 0.3333, 0.4701], ["N", 0.6667, 0.6667, 0.4701], ["N", 0.8333, 1.0, 0.4701], ["N", 0.6667, 0.1667, 0.4701], ["N", 0.8333, 0.5, 0.4701], ["N", 0.0, 0.8333, 0.4701], ["N", 1.0, 0.3333, 0.4701], ["Ga", 0.1667, 0.6667, 0.4287], ["Ga", 0.3333, 1.0, 0.4287], ["Ga", 0.1667, 0.1667, 0.4287], ["Ga", 0.3333, 0.5, 0.4287], ["Ga", 0.5, 0.8333, 0.4287], ["Ga", 0.5, 0.3333, 0.4287], ["Ga", 0.6667, 0.6667, 0.4287], ["Ga", 0.8333, 1.0, 0.4287], ["Ga", 0.6667, 0.1667, 0.4287], ["Ga", 0.8333, 0.5, 0.4287], ["Ga", 0.0, 0.8333, 0.4287], ["Ga", 1.0, 0.3333, 0.4287], ["N", 0.0, 0.5, 0.4152], ["N", 0.1667, 0.8333, 0.4152], ["N", 0.0, 0.0, 0.4152], ["N", 0.1667, 0.3333, 0.4152], ["N", 0.3333, 0.6667, 0.4152], ["N", 0.3333, 0.1667, 0.4152], ["N", 0.5, 0.5, 0.4152], ["N", 0.6667, 0.8333, 0.4152], ["N", 0.5, 0.0, 0.4152], ["N", 0.6667, 0.3333, 0.4152], ["N", 0.8333, 0.6667, 0.4152], ["N", 0.8333, 0.1667, 0.4152], ["Ga", 0.0, 0.5, 0.3738], ["Ga", 0.1667, 0.8333, 0.3738], ["Ga", 0.0, 0.0, 0.3738], ["Ga", 0.1667, 0.3333, 0.3738], ["Ga", 0.3333, 0.6667, 0.3738], ["Ga", 0.3333, 0.1667, 0.3738], ["Ga", 0.5, 0.5, 0.3738], ["Ga", 0.6667, 0.8333, 0.3738], ["Ga", 0.5, 0.0, 0.3738], ["Ga", 0.6667, 0.3333, 0.3738], ["Ga", 0.8333, 0.6667, 0.3738], ["Ga", 0.8333, 0.1667, 0.3738], ["N", 0.1667, 0.6667, 0.3602], ["N", 0.3333, 1.0, 0.3602], ["N", 0.1667, 0.1667, 0.3602], ["N", 0.3333, 0.5, 0.3602], ["N", 0.5, 0.8333, 0.3602], ["N", 0.5, 0.3333, 0.3602], ["N", 0.6667, 0.6667, 0.3602], ["N", 0.8333, 1.0, 0.3602], ["N", 0.6667, 0.1667, 0.3602], ["N", 0.8333, 0.5, 0.3602], ["N", 0.0, 0.8333, 0.3602], ["N", 1.0, 0.3333, 0.3602], ["H", 0.3333, 1.0, 0.3387], ["H", 0.1667, 0.1667, 0.3387], ["H", 0.3333, 0.5, 0.3387], ["H", 0.5, 0.8333, 0.3387], ["H", 0.6667, 0.6667, 0.3387], ["H", 0.6667, 0.1667, 0.3387], ["H", 0.8333, 0.5, 0.3387], ["H", 0.0, 0.8333, 0.3387], ["H", 1.0, 0.3333, 0.3387], ["Ga", 0.9988, 0.5023, 0.0007], ["Ga", 0.1614, 0.8281, 0.9978], ["Ga", 0.0032, 0.0002, 0.9977], ["Ga", 0.1822, 0.3332, 0.9995], ["Ga", 0.3313, 0.6671, 0.9989], ["Ga", 0.3341, 0.1609, 0.0089], ["Ga", 0.5041, 0.4963, 0.0025], ["Ga", 0.6647, 0.8258, 0.9999], ["Ga", 0.5041, 0.0005, 0.9986], ["Ga", 0.6693, 0.3272, 0.0044], ["Ga", 0.832, 0.6639, 0.0032], ["Ga", 0.832, 0.1605, 0.9984], ["N", 0.1666, 0.6667, 0.0135], ["N", 0.3315, 0.9923, 0.0132], ["N", 0.168, 0.1638, 0.0143], ["N", 0.3397, 0.5033, 0.0133], ["N", 0.4997, 0.832, 0.0127], ["N", 0.5001, 0.3287, 0.0156], ["N", 0.6658, 0.6627, 0.0154], ["N", 0.834, 0.9958, 0.0124], ["N", 0.6695, 0.1614, 0.0144], ["N", 0.8337, 0.4974, 0.0157], ["N", 0.9999, 0.8334, 0.0129], ["N", 0.0065, 0.3319, 0.0107], ["Ga", 0.167, 0.6669, 0.0547], ["Ga", 0.3331, 0.996, 0.0555], ["Ga", 0.1643, 0.1662, 0.056], ["Ga", 0.3339, 0.5012, 0.055], ["Ga", 0.5001, 0.8329, 0.0543], ["Ga", 0.5013, 0.3345, 0.057], ["Ga", 0.6669, 0.6672, 0.056], ["Ga", 0.8334, 0.9994, 0.0541], ["Ga", 0.6672, 0.1647, 0.0554], ["Ga", 0.8344, 0.5004, 0.0563], ["Ga", 0.0009, 0.8344, 0.0546], ["Ga", 0.0004, 0.3329, 0.0539], ["N", 0.0, 0.5, 0.0685], ["N", 0.1667, 0.8333, 0.0685], ["N", 0.0, 0.0, 0.0685], ["N", 0.1667, 0.3333, 0.0685], ["N", 0.3333, 0.6667, 0.0685], ["N", 0.3333, 0.1667, 0.0685], ["N", 0.5, 0.5, 0.0685], ["N", 0.6667, 0.8333, 0.0685], ["N", 0.5, 0.0, 0.0685], ["N", 0.6667, 0.3333, 0.0685], ["N", 0.8333, 0.6667, 0.0685], ["N", 0.8333, 0.1667, 0.0685], ["Ga", 0.0, 0.5, 0.1099], ["Ga", 0.1667, 0.8333, 0.1099], ["Ga", 0.0, 0.0, 0.1099], ["Ga", 0.1667, 0.3333, 0.1099], ["Ga", 0.3333, 0.6667, 0.1099], ["Ga", 0.3333, 0.1667, 0.1099], ["Ga", 0.5, 0.5, 0.1099], ["Ga", 0.6667, 0.8333, 0.1099], ["Ga", 0.5, 0.0, 0.1099], ["Ga", 0.6667, 0.3333, 0.1099], ["Ga", 0.8333, 0.6667, 0.1099], ["Ga", 0.8333, 0.1667, 0.1099], ["N", 0.1667, 0.6667, 0.1234], ["N", 0.3333, 1.0, 0.1234], ["N", 0.1667, 0.1667, 0.1234], ["N", 0.3333, 0.5, 0.1234], ["N", 0.5, 0.8333, 0.1234], ["N", 0.5, 0.3333, 0.1234], ["N", 0.6667, 0.6667, 0.1234], ["N", 0.8333, 1.0, 0.1234], ["N", 0.6667, 0.1667, 0.1234], ["N", 0.8333, 0.5, 0.1234], ["N", 0.0, 0.8333, 0.1234], ["N", 1.0, 0.3333, 0.1234], ["Ga", 0.1667, 0.6667, 0.1648], ["Ga", 0.3333, 1.0, 0.1648], ["Ga", 0.1667, 0.1667, 0.1648], ["Ga", 0.3333, 0.5, 0.1648], ["Ga", 0.5, 0.8333, 0.1648], ["Ga", 0.5, 0.3333, 0.1648], ["Ga", 0.6667, 0.6667, 0.1648], ["Ga", 0.8333, 1.0, 0.1648], ["Ga", 0.6667, 0.1667, 0.1648], ["Ga", 0.8333, 0.5, 0.1648], ["Ga", 0.0, 0.8333, 0.1648], ["Ga", 1.0, 0.3333, 0.1648], ["N", 0.0, 0.5, 0.1784], ["N", 0.1667, 0.8333, 0.1784], ["N", 0.0, 0.0, 0.1784], ["N", 0.1667, 0.3333, 0.1784], ["N", 0.3333, 0.6667, 0.1784], ["N", 0.3333, 0.1667, 0.1784], ["N", 0.5, 0.5, 0.1784], ["N", 0.6667, 0.8333, 0.1784], ["N", 0.5, 0.0, 0.1784], ["N", 0.6667, 0.3333, 0.1784], ["N", 0.8333, 0.6667, 0.1784], ["N", 0.8333, 0.1667, 0.1784], ["Ga", 0.0, 0.5, 0.2198], ["Ga", 0.1667, 0.8333, 0.2198], ["Ga", 0.0, 0.0, 0.2198], ["Ga", 0.1667, 0.3333, 0.2198], ["Ga", 0.3333, 0.6667, 0.2198], ["Ga", 0.3333, 0.1667, 0.2198], ["Ga", 0.5, 0.5, 0.2198], ["Ga", 0.6667, 0.8333, 0.2198], ["Ga", 0.5, 0.0, 0.2198], ["Ga", 0.6667, 0.3333, 0.2198], ["Ga", 0.8333, 0.6667, 0.2198], ["Ga", 0.8333, 0.1667, 0.2198], ["N", 0.1667, 0.6667, 0.2333], ["N", 0.3333, 1.0, 0.2333], ["N", 0.1667, 0.1667, 0.2333], ["N", 0.3333, 0.5, 0.2333], ["N", 0.5, 0.8333, 0.2333], ["N", 0.5, 0.3333, 0.2333], ["N", 0.6667, 0.6667, 0.2333], ["N", 0.8333, 1.0, 0.2333], ["N", 0.6667, 0.1667, 0.2333], ["N", 0.8333, 0.5, 0.2333], ["N", 0.0, 0.8333, 0.2333], ["N", 1.0, 0.3333, 0.2333], ["H", 0.3333, 1.0, 0.2549], ["H", 0.1667, 0.1667, 0.2549], ["H", 0.3333, 0.5, 0.2549], ["H", 0.5, 0.8333, 0.2549], ["H", 0.6667, 0.6667, 0.2549], ["H", 0.6667, 0.1667, 0.2549], ["H", 0.8333, 0.5, 0.2549], ["H", 0.0, 0.8333, 0.2549], ["H", 1.0, 0.3333, 0.2549], ["O", 0.7997, 0.6252, 0.9646], ["Si", 0.824, 0.6437, 0.6645], ["Si", 0.8259, 0.0003, 0.6437], ["O", 0.3178, 0.138, 0.8202], ["O", 0.3293, 0.489, 0.8522], ["La", 0.2589, 0.2955, 0.7308], ["O", 0.9648, 0.9991, 0.6318], ["O", 0.5351, 0.0157, 0.8257], ["O", 0.5328, 0.678, 0.8846], ["O", 0.5014, 0.0238, 0.9608], ["Si", 0.3057, 0.5057, 0.6418], ["O", 0.395, 0.4026, 0.7835], ["La", 0.8943, 0.9666, 0.8493], ["O", 0.6686, 0.7949, 0.7353], ["O", 0.2268, 0.3418, 0.9609], ["O", 0.6792, 0.8773, 0.6304], ["O", 0.9284, 0.8393, 0.9047], ["O", 0.0871, 0.608, 0.7039], ["Si", 0.8926, 0.9949, 0.7874], ["O", 0.2774, 0.524, 0.6746], ["O", 0.4731, 0.4177, 0.7037], ["O", 0.9786, 0.8078, 0.8519], ["O", 0.9722, 0.7824, 0.6688], ["O", 0.6128, 0.2218, 0.7476], ["O", 0.7079, 0.3466, 0.8132], ["La", 0.1907, 0.5682, 0.765], ["O", 0.0378, 0.1805, 0.9076], ["La", 0.5093, 0.6739, 0.7003], ["O", 0.3191, 0.6626, 0.9595], ["Si", 0.0955, 0.7389, 0.7211], ["La", 0.828, 0.9663, 0.9331], ["Si", 0.4194, 0.8962, 0.805], ["La", 0.8452, 0.2421, 0.7504], ["O", 0.1687, 0.3648, 0.6308], ["O", 0.7647, 0.611, 0.6319], ["O", 0.5281, 0.4743, 0.9628], ["O", 0.2212, 0.8811, 0.631], ["O", 0.1445, 0.8178, 0.959], ["La", 0.7555, 0.2133, 0.8421], ["O", 0.1903, 0.7787, 0.7495], ["O", 0.9558, 0.6922, 0.7913], ["O", 0.3327, 0.6545, 0.6282], ["Si", 0.0545, 0.87, 0.8823], ["O", 0.385, 0.0898, 0.9143], ["La", 0.9768, 0.3964, 0.6722], ["Si", 0.4626, 0.5132, 0.871], ["O", 0.4516, 0.8739, 0.6886], ["O", 0.9571, 0.9737, 0.7586], ["O", 0.9836, 0.5097, 0.9617], ["O", 0.936, 0.4911, 0.8537], ["Si", 0.8792, 0.6044, 0.7636], ["O", 0.405, 0.4178, 0.9001], ["O", 0.8383, 0.1514, 0.6332], ["La", 0.1612, 0.9425, 0.7886], ["Si", 0.671, 0.4764, 0.9528], ["La", 0.0415, 0.3572, 0.9442], ["O", 0.6597, 0.7916, 0.9618], ["O", 0.5795, 0.5067, 0.8522], ["Si", 0.5482, 0.8371, 0.8832], ["O", 0.8305, 0.1001, 0.7879], ["O", 0.1391, 0.7933, 0.8932], ["O", 0.1049, 0.1164, 0.6993], ["La", 0.1604, 0.0254, 0.6627], ["O", 0.8011, 0.9935, 0.6772], ["O", 0.15, 0.4755, 0.8092], ["O", 0.6604, 0.3356, 0.9658], ["O", 0.0254, 0.5334, 0.6343], ["O", 0.9967, 0.2274, 0.854], ["O", 0.8505, 0.2438, 0.8981], ["O", 0.7106, 0.542, 0.7631], ["O", 0.7912, 0.2496, 0.6998], ["La", 0.6405, 0.2004, 0.922], ["O", 0.3982, 0.8202, 0.8756], ["La", 0.8058, 0.5665, 0.8341], ["O", 0.6404, 0.2635, 0.632], ["O", 0.7088, 0.4707, 0.9203], ["La", 0.5027, 0.2594, 0.7881], ["La", 0.1763, 0.6006, 0.8504], ["O", 0.8077, 0.4944, 0.6757], ["La", 0.3754, 0.0377, 0.8597], ["O", 0.9393, 0.7047, 0.7333], ["La", 0.2462, 0.1875, 0.9224], ["La", 0.4663, 0.6148, 0.9355], ["La", 0.3388, 0.8668, 0.9309], ["La", 0.234, 0.7414, 0.6637], ["O", 0.4338, 0.7662, 0.7932], ["O", 0.4485, 0.5037, 0.6324], ["O", 0.4057, 0.9878, 0.7793], ["La", 0.2217, 0.3127, 0.8179], ["O", 0.1529, 0.0373, 0.8783], ["O", 0.2959, 0.1222, 0.7527], ["O", 0.8295, 0.1596, 0.959], ["O", 0.9137, 0.481, 0.7562], ["O", 0.382, 0.5814, 0.7407], ["Si", 0.0037, 0.2786, 0.8863], ["La", 0.6712, 0.4057, 0.7178], ["La", 0.962, 0.6527, 0.9286], ["O", 0.0245, 0.0297, 0.9595], ["O", 0.5709, 0.8801, 0.9167], ["La", 0.5273, 0.3624, 0.656], ["O", 0.3312, 0.1905, 0.6328], ["O", 0.595, 0.1894, 0.8739], ["La", 0.4056, 0.0108, 0.7297], ["O", 0.0818, 0.3415, 0.7454], ["O", 0.0337, 0.0654, 0.8086], ["O", 0.7852, 0.852, 0.8049], ["O", 0.1839, 0.8804, 0.7021], ["O", 0.266, 0.8323, 0.8217], ["La", 0.5638, 0.6632, 0.7755], ["O", 0.714, 0.664, 0.6845], ["La", 0.8856, 0.8925, 0.7125], ["O", 0.4968, 0.1785, 0.6886], ["O", 0.6907, 0.9434, 0.867], ["O", 0.1124, 0.4408, 0.8955], ["La", 0.623, 0.0891, 0.6679]]}, "structure_after_r2scan": {"lattice_angstrom": [[9.567, 5.524, 0.0], [-9.567, 5.524, 0.0], [0.0, 0.0, 47.272]], "sites_fractional": [["Ga", 0.0028, 0.5049, 0.5967], ["Ga", 0.1714, 0.8375, 0.5943], ["Ga", 0.9953, 0.9979, 0.5922], ["Ga", 0.1617, 0.3316, 0.5922], ["Ga", 0.3292, 0.6661, 0.5898], ["Ga", 0.3329, 0.1715, 0.5946], ["Ga", 0.495, 0.5039, 0.5934], ["Ga", 0.6656, 0.8363, 0.5924], ["Ga", 0.4983, 0.0039, 0.5865], ["Ga", 0.6667, 0.3261, 0.5955], ["Ga", 0.8251, 0.6584, 0.5953], ["Ga", 0.835, 0.1673, 0.5933], ["N", 0.1643, 0.6698, 0.5793], ["N", 0.3338, 0.0073, 0.5787], ["N", 0.1633, 0.1649, 0.5799], ["N", 0.3297, 0.4983, 0.578], ["N", 0.498, 0.8352, 0.5791], ["N", 0.5029, 0.3386, 0.5813], ["N", 0.6634, 0.6682, 0.5803], ["N", 0.8326, 0.0014, 0.5784], ["N", 0.6697, 0.1649, 0.5786], ["N", 0.8317, 0.4954, 0.5812], ["N", 0.9966, 0.8286, 0.5818], ["N", 0.997, 0.3358, 0.5803], ["Ga", 0.1648, 0.6664, 0.5386], ["Ga", 0.3316, 0.001, 0.5377], ["Ga", 0.1664, 0.1667, 0.5387], ["Ga", 0.3331, 0.4989, 0.5377], ["Ga", 0.5002, 0.8328, 0.5375], ["Ga", 0.5009, 0.3343, 0.5396], ["Ga", 0.6665, 0.6664, 0.539], ["Ga", 0.8336, 0.0009, 0.538], ["Ga", 0.6691, 0.1684, 0.5377], ["Ga", 0.8336, 0.4992, 0.5399], ["Ga", 0.999, 0.8318, 0.5396], ["Ga", 0.9996, 0.3345, 0.5391], ["N", 0.0, 0.5, 0.5251], ["N", 0.1667, 0.8333, 0.5251], ["N", 0.0, 0.0, 0.5251], ["N", 0.1667, 0.3333, 0.5251], ["N", 0.3333, 0.6667, 0.5251], ["N", 0.3333, 0.1667, 0.5251], ["N", 0.5, 0.5, 0.5251], ["N", 0.6667, 0.8333, 0.5251], ["N", 0.5, 0.0, 0.5251], ["N", 0.6667, 0.3333, 0.5251], ["N", 0.8333, 0.6667, 0.5251], ["N", 0.8333, 0.1667, 0.5251], ["Ga", 0.0, 0.5, 0.4837], ["Ga", 0.1667, 0.8333, 0.4837], ["Ga", 0.0, 0.0, 0.4837], ["Ga", 0.1667, 0.3333, 0.4837], ["Ga", 0.3333, 0.6667, 0.4837], ["Ga", 0.3333, 0.1667, 0.4837], ["Ga", 0.5, 0.5, 0.4837], ["Ga", 0.6667, 0.8333, 0.4837], ["Ga", 0.5, 0.0, 0.4837], ["Ga", 0.6667, 0.3333, 0.4837], ["Ga", 0.8333, 0.6667, 0.4837], ["Ga", 0.8333, 0.1667, 0.4837], ["N", 0.1667, 0.6667, 0.4701], ["N", 0.3333, 1.0, 0.4701], ["N", 0.1667, 0.1667, 0.4701], ["N", 0.3333, 0.5, 0.4701], ["N", 0.5, 0.8333, 0.4701], ["N", 0.5, 0.3333, 0.4701], ["N", 0.6667, 0.6667, 0.4701], ["N", 0.8333, 1.0, 0.4701], ["N", 0.6667, 0.1667, 0.4701], ["N", 0.8333, 0.5, 0.4701], ["N", 0.0, 0.8333, 0.4701], ["N", 1.0, 0.3333, 0.4701], ["Ga", 0.1667, 0.6667, 0.4287], ["Ga", 0.3333, 1.0, 0.4287], ["Ga", 0.1667, 0.1667, 0.4287], ["Ga", 0.3333, 0.5, 0.4287], ["Ga", 0.5, 0.8333, 0.4287], ["Ga", 0.5, 0.3333, 0.4287], ["Ga", 0.6667, 0.6667, 0.4287], ["Ga", 0.8333, 1.0, 0.4287], ["Ga", 0.6667, 0.1667, 0.4287], ["Ga", 0.8333, 0.5, 0.4287], ["Ga", 0.0, 0.8333, 0.4287], ["Ga", 1.0, 0.3333, 0.4287], ["N", 0.0, 0.5, 0.4152], ["N", 0.1667, 0.8333, 0.4152], ["N", 0.0, 0.0, 0.4152], ["N", 0.1667, 0.3333, 0.4152], ["N", 0.3333, 0.6667, 0.4152], ["N", 0.3333, 0.1667, 0.4152], ["N", 0.5, 0.5, 0.4152], ["N", 0.6667, 0.8333, 0.4152], ["N", 0.5, 0.0, 0.4152], ["N", 0.6667, 0.3333, 0.4152], ["N", 0.8333, 0.6667, 0.4152], ["N", 0.8333, 0.1667, 0.4152], ["Ga", 0.0, 0.5, 0.3738], ["Ga", 0.1667, 0.8333, 0.3738], ["Ga", 0.0, 0.0, 0.3738], ["Ga", 0.1667, 0.3333, 0.3738], ["Ga", 0.3333, 0.6667, 0.3738], ["Ga", 0.3333, 0.1667, 0.3738], ["Ga", 0.5, 0.5, 0.3738], ["Ga", 0.6667, 0.8333, 0.3738], ["Ga", 0.5, 0.0, 0.3738], ["Ga", 0.6667, 0.3333, 0.3738], ["Ga", 0.8333, 0.6667, 0.3738], ["Ga", 0.8333, 0.1667, 0.3738], ["N", 0.1667, 0.6667, 0.3602], ["N", 0.3333, 1.0, 0.3602], ["N", 0.1667, 0.1667, 0.3602], ["N", 0.3333, 0.5, 0.3602], ["N", 0.5, 0.8333, 0.3602], ["N", 0.5, 0.3333, 0.3602], ["N", 0.6667, 0.6667, 0.3602], ["N", 0.8333, 1.0, 0.3602], ["N", 0.6667, 0.1667, 0.3602], ["N", 0.8333, 0.5, 0.3602], ["N", 0.0, 0.8333, 0.3602], ["N", 1.0, 0.3333, 0.3602], ["H", 0.3333, 1.0, 0.3387], ["H", 0.1667, 0.1667, 0.3387], ["H", 0.3333, 0.5, 0.3387], ["H", 0.5, 0.8333, 0.3387], ["H", 0.6667, 0.6667, 0.3387], ["H", 0.6667, 0.1667, 0.3387], ["H", 0.8333, 0.5, 0.3387], ["H", 0.0, 0.8333, 0.3387], ["H", 1.0, 0.3333, 0.3387], ["Ga", 0.9999, 0.5068, 0.9998], ["Ga", 0.17, 0.8323, 0.0001], ["Ga", 0.9971, 0.9888, 0.9971], ["Ga", 0.1766, 0.3306, 0.9985], ["Ga", 0.3327, 0.6655, 0.9977], ["Ga", 0.3341, 0.1622, 0.0076], ["Ga", 0.5029, 0.4963, 0.0014], ["Ga", 0.6672, 0.8289, 0.9991], ["Ga", 0.509, 0.0026, 0.998], ["Ga", 0.6695, 0.3269, 0.0038], ["Ga", 0.8285, 0.6607, 0.0054], ["Ga", 0.8395, 0.1681, 0.9979], ["N", 0.1706, 0.6672, 0.0137], ["N", 0.3386, 0.998, 0.0139], ["N", 0.1639, 0.1588, 0.0132], ["N", 0.3379, 0.5003, 0.0128], ["N", 0.5002, 0.8314, 0.0123], ["N", 0.5006, 0.3299, 0.0152], ["N", 0.6627, 0.6634, 0.0157], ["N", 0.8359, 0.9986, 0.0123], ["N", 0.6736, 0.1636, 0.0142], ["N", 0.8333, 0.4953, 0.0161], ["N", 0.0007, 0.8283, 0.014], ["N", 0.0087, 0.3378, 0.0115], ["Ga", 0.1675, 0.6663, 0.0546], ["Ga", 0.3344, 0.9976, 0.0555], ["Ga", 0.1637, 0.1656, 0.0551], ["Ga", 0.3336, 0.5009, 0.0543], ["Ga", 0.4998, 0.8326, 0.0537], ["Ga", 0.5013, 0.3347, 0.0565], ["Ga", 0.6655, 0.6672, 0.0559], ["Ga", 0.8333, 0.9999, 0.0537], ["Ga", 0.6678, 0.1648, 0.055], ["Ga", 0.8345, 0.4994, 0.0563], ["Ga", 0.0011, 0.8341, 0.055], ["Ga", 0.0008, 0.334, 0.0535], ["N", 0.0, 0.5, 0.0685], ["N", 0.1667, 0.8333, 0.0685], ["N", 0.0, 0.0, 0.0685], ["N", 0.1667, 0.3333, 0.0685], ["N", 0.3333, 0.6667, 0.0685], ["N", 0.3333, 0.1667, 0.0685], ["N", 0.5, 0.5, 0.0685], ["N", 0.6667, 0.8333, 0.0685], ["N", 0.5, 0.0, 0.0685], ["N", 0.6667, 0.3333, 0.0685], ["N", 0.8333, 0.6667, 0.0685], ["N", 0.8333, 0.1667, 0.0685], ["Ga", 0.0, 0.5, 0.1099], ["Ga", 0.1667, 0.8333, 0.1099], ["Ga", 0.0, 0.0, 0.1099], ["Ga", 0.1667, 0.3333, 0.1099], ["Ga", 0.3333, 0.6667, 0.1099], ["Ga", 0.3333, 0.1667, 0.1099], ["Ga", 0.5, 0.5, 0.1099], ["Ga", 0.6667, 0.8333, 0.1099], ["Ga", 0.5, 0.0, 0.1099], ["Ga", 0.6667, 0.3333, 0.1099], ["Ga", 0.8333, 0.6667, 0.1099], ["Ga", 0.8333, 0.1667, 0.1099], ["N", 0.1667, 0.6667, 0.1234], ["N", 0.3333, 1.0, 0.1234], ["N", 0.1667, 0.1667, 0.1234], ["N", 0.3333, 0.5, 0.1234], ["N", 0.5, 0.8333, 0.1234], ["N", 0.5, 0.3333, 0.1234], ["N", 0.6667, 0.6667, 0.1234], ["N", 0.8333, 1.0, 0.1234], ["N", 0.6667, 0.1667, 0.1234], ["N", 0.8333, 0.5, 0.1234], ["N", 0.0, 0.8333, 0.1234], ["N", 1.0, 0.3333, 0.1234], ["Ga", 0.1667, 0.6667, 0.1648], ["Ga", 0.3333, 1.0, 0.1648], ["Ga", 0.1667, 0.1667, 0.1648], ["Ga", 0.3333, 0.5, 0.1648], ["Ga", 0.5, 0.8333, 0.1648], ["Ga", 0.5, 0.3333, 0.1648], ["Ga", 0.6667, 0.6667, 0.1648], ["Ga", 0.8333, 1.0, 0.1648], ["Ga", 0.6667, 0.1667, 0.1648], ["Ga", 0.8333, 0.5, 0.1648], ["Ga", 0.0, 0.8333, 0.1648], ["Ga", 1.0, 0.3333, 0.1648], ["N", 0.0, 0.5, 0.1784], ["N", 0.1667, 0.8333, 0.1784], ["N", 0.0, 0.0, 0.1784], ["N", 0.1667, 0.3333, 0.1784], ["N", 0.3333, 0.6667, 0.1784], ["N", 0.3333, 0.1667, 0.1784], ["N", 0.5, 0.5, 0.1784], ["N", 0.6667, 0.8333, 0.1784], ["N", 0.5, 0.0, 0.1784], ["N", 0.6667, 0.3333, 0.1784], ["N", 0.8333, 0.6667, 0.1784], ["N", 0.8333, 0.1667, 0.1784], ["Ga", 0.0, 0.5, 0.2198], ["Ga", 0.1667, 0.8333, 0.2198], ["Ga", 0.0, 0.0, 0.2198], ["Ga", 0.1667, 0.3333, 0.2198], ["Ga", 0.3333, 0.6667, 0.2198], ["Ga", 0.3333, 0.1667, 0.2198], ["Ga", 0.5, 0.5, 0.2198], ["Ga", 0.6667, 0.8333, 0.2198], ["Ga", 0.5, 0.0, 0.2198], ["Ga", 0.6667, 0.3333, 0.2198], ["Ga", 0.8333, 0.6667, 0.2198], ["Ga", 0.8333, 0.1667, 0.2198], ["N", 0.1667, 0.6667, 0.2333], ["N", 0.3333, 1.0, 0.2333], ["N", 0.1667, 0.1667, 0.2333], ["N", 0.3333, 0.5, 0.2333], ["N", 0.5, 0.8333, 0.2333], ["N", 0.5, 0.3333, 0.2333], ["N", 0.6667, 0.6667, 0.2333], ["N", 0.8333, 1.0, 0.2333], ["N", 0.6667, 0.1667, 0.2333], ["N", 0.8333, 0.5, 0.2333], ["N", 0.0, 0.8333, 0.2333], ["N", 1.0, 0.3333, 0.2333], ["H", 0.3333, 1.0, 0.2549], ["H", 0.1667, 0.1667, 0.2549], ["H", 0.3333, 0.5, 0.2549], ["H", 0.5, 0.8333, 0.2549], ["H", 0.6667, 0.6667, 0.2549], ["H", 0.6667, 0.1667, 0.2549], ["H", 0.8333, 0.5, 0.2549], ["H", 0.0, 0.8333, 0.2549], ["H", 1.0, 0.3333, 0.2549], ["O", 0.7861, 0.6209, 0.9678], ["Si", 0.8221, 0.6353, 0.6642], ["Si", 0.8272, 0.9972, 0.6434], ["O", 0.322, 0.1314, 0.82], ["O", 0.3455, 0.481, 0.849], ["La", 0.2548, 0.2818, 0.7313], ["O", 0.9654, 0.9959, 0.6313], ["O", 0.5435, 0.0175, 0.8248], ["O", 0.5314, 0.6855, 0.8819], ["O", 0.5216, 0.026, 0.9604], ["Si", 0.3045, 0.5013, 0.6416], ["O", 0.3941, 0.3848, 0.7825], ["La", 0.8816, 0.9441, 0.8457], ["O", 0.6649, 0.7745, 0.7348], ["O", 0.2088, 0.3274, 0.9603], ["O", 0.6796, 0.8753, 0.6302], ["O", 0.9274, 0.863, 0.8988], ["O", 0.088, 0.6043, 0.7044], ["Si", 0.8868, 0.0074, 0.7861], ["O", 0.274, 0.5183, 0.6743], ["O", 0.4671, 0.4035, 0.7033], ["O", 0.0077, 0.82, 0.8497], ["O", 0.9687, 0.7765, 0.6679], ["O", 0.6149, 0.2099, 0.7467], ["O", 0.7141, 0.349, 0.8131], ["La", 0.1858, 0.5563, 0.7626], ["O", 0.0559, 0.1823, 0.9091], ["La", 0.5058, 0.657, 0.7003], ["O", 0.3221, 0.6543, 0.9582], ["Si", 0.0957, 0.7355, 0.7214], ["La", 0.836, 0.9948, 0.9309], ["Si", 0.4286, 0.8917, 0.8051], ["La", 0.8471, 0.2256, 0.7497], ["O", 0.1691, 0.36, 0.6306], ["O", 0.7625, 0.6024, 0.6315], ["O", 0.5216, 0.4704, 0.9616], ["O", 0.229, 0.8772, 0.6307], ["O", 0.179, 0.8464, 0.9618], ["La", 0.7749, 0.2146, 0.8393], ["O", 0.1907, 0.7729, 0.7497], ["O", 0.9523, 0.6837, 0.7909], ["O", 0.3335, 0.651, 0.6282], ["Si", 0.0668, 0.8851, 0.8811], ["O", 0.4069, 0.1046, 0.9144], ["La", 0.9822, 0.3929, 0.6741], ["Si", 0.4815, 0.5255, 0.8684], ["O", 0.453, 0.8673, 0.6885], ["O", 0.9189, 0.025, 0.7528], ["O", 0.9922, 0.5345, 0.9615], ["O", 0.9535, 0.4757, 0.8503], ["Si", 0.877, 0.5956, 0.763], ["O", 0.432, 0.4341, 0.8981], ["O", 0.8397, 0.1485, 0.633], ["La", 0.168, 0.9278, 0.7907], ["Si", 0.6703, 0.4771, 0.9526], ["La", 0.0621, 0.3958, 0.9402], ["O", 0.6674, 0.8026, 0.9611], ["O", 0.6124, 0.5405, 0.8511], ["Si", 0.5539, 0.8462, 0.8817], ["O", 0.8397, 0.12, 0.7957], ["O", 0.1354, 0.8056, 0.8982], ["O", 0.1083, 0.1072, 0.6992], ["La", 0.157, 0.0159, 0.6626], ["O", 0.8055, 0.989, 0.6768], ["O", 0.1575, 0.4623, 0.8068], ["O", 0.6593, 0.3359, 0.9653], ["O", 0.0281, 0.5275, 0.6346], ["O", 0.0025, 0.2035, 0.8541], ["O", 0.8669, 0.2379, 0.8986], ["O", 0.7089, 0.5332, 0.7621], ["O", 0.7929, 0.2419, 0.6996], ["La", 0.6585, 0.2238, 0.9187], ["O", 0.4031, 0.8314, 0.8761], ["La", 0.8249, 0.5623, 0.8347], ["O", 0.6299, 0.249, 0.631], ["O", 0.7164, 0.4852, 0.9205], ["La", 0.5099, 0.25, 0.7878], ["La", 0.1925, 0.5904, 0.8471], ["O", 0.8093, 0.4874, 0.6752], ["La", 0.3897, 0.0425, 0.8589], ["O", 0.9413, 0.7055, 0.7338], ["La", 0.2775, 0.2151, 0.9187], ["La", 0.4913, 0.6356, 0.9335], ["La", 0.354, 0.8796, 0.9302], ["La", 0.2373, 0.7369, 0.6644], ["O", 0.4427, 0.7589, 0.7957], ["O", 0.4485, 0.5002, 0.6327], ["O", 0.4107, 0.9762, 0.7786], ["La", 0.2227, 0.2937, 0.8167], ["O", 0.178, 0.0507, 0.8783], ["O", 0.2855, 0.1032, 0.7533], ["O", 0.8599, 0.1837, 0.9592], ["O", 0.9113, 0.4732, 0.7549], ["O", 0.3791, 0.5694, 0.7408], ["Si", 0.0168, 0.267, 0.8855], ["La", 0.6734, 0.3961, 0.7175], ["La", 0.9728, 0.7298, 0.9369], ["O", 0.9878, 0.9584, 0.9591], ["O", 0.5817, 0.8843, 0.9155], ["La", 0.5212, 0.3518, 0.6567], ["O", 0.3255, 0.1864, 0.6325], ["O", 0.6122, 0.2005, 0.8726], ["La", 0.4025, 0.0042, 0.7295], ["O", 0.0776, 0.3421, 0.7395], ["O", 0.033, 0.0495, 0.8037], ["O", 0.7791, 0.8543, 0.7999], ["O", 0.1823, 0.8737, 0.7017], ["O", 0.2751, 0.8285, 0.8221], ["La", 0.561, 0.6483, 0.7757], ["O", 0.7101, 0.6516, 0.6841], ["La", 0.88, 0.8858, 0.7126], ["O", 0.496, 0.1691, 0.6882], ["O", 0.6957, 0.9507, 0.8655], ["O", 0.13, 0.4317, 0.8913], ["La", 0.6237, 0.0813, 0.6682]]}, "definitions": "The barrier for holes is the channel's valence edge less the insulator's, and that for electrons is the insulator's conduction edge less the channel's. By our own rule, the glass's valence edge passes over one filled level for every 20 anions, which in oxides usually puts it 0.2 to 0.7 eV under the highest, and with nitrogen can put it further. Its conduction edge passes over up to as many empty levels that are spread over fewer than ten atoms.", "run_times": ["r²SCAN and HSE06 on the channel's crystal (4 atoms): 11 s on 16 vCPUs (Intel Xeon).", "melt, quench and vibrations of the glass with PET-MAD, 6 runs (98 atoms): 1,743 to 2,119 s each on 4 vCPUs (AMD EPYC).", "r²SCAN relaxation of the glass in the DFT code, 6 runs (98 atoms): 202 to 848 s each on 16 vCPUs (AMD EPYC, Intel Xeon).", "levels of the glass in the DFT code, once with HSE06 and twice with dielectric-dependent PBE0, 6 runs (98 atoms): 207 to 514 s each on 16 vCPUs (AMD EPYC).", "melt and quench of the insulator on the channel with PET-MAD, 10 runs (283 atoms): 1,240 to 1,668 s each on 16 vCPUs (AMD EPYC).", "r²SCAN relaxation of the stack in the DFT code, 10 runs (373 atoms): 466 to 1,004 s each on 16 vCPUs (AMD EPYC, Intel Xeon)."]}